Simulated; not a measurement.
{"formula": "In2TeS5", "space_group": "P1", "property": "quasiparticle band gap", "method": {"name": "G₀W₀ from r²SCAN, without phonons or spin–orbit coupling, but for the values that name the coupling", "program": "dft", "known_error": "In our tests on 16 semiconductors with heavy atoms, none an oxide, G₀W₀ from r²SCAN missed the measured band gap by 0.2 eV on average without spin–orbit coupling, and by 0.13 with it."}, "notes": ["For the gap with spin–orbit coupling, each band edge is moved as the coupling moves it in r²SCAN.", "The DFT code gives the quasiparticle levels, and our own scripts extrapolate them in plane waves and k-points and interpolate them onto a denser mesh of k-points.", "Coordinates of k are in the reciprocal axes of the conventional cell."], "values": {"band_gap_eV": 2.88, "gap_type": "indirect", "valence_top_at": "near k = (0.17, −0.21, 0.28)", "conduction_bottom_at": "zone-boundary point k = (0.5, 0, 0)", "least_direct_gap_eV": 3.0, "least_direct_gap_at": "zone-boundary point k = (0.5, 0, 0)", "numerical_error_eV": 0.05, "quasiparticle_weight_at_valence_top": 0.74, "quasiparticle_weight_at_conduction_bottom": 0.78, "gap_between_the_same_states_in_r²SCAN_eV": 2.02, "gap_between_the_same_states_with_bare_exchange_eV": 8.3, "band_gap_with_spin_orbit_eV": 2.81, "valence_top_with_spin_orbit_at": "near k = (0.13, −0.13, 0.19)", "least_direct_gap_with_spin_orbit_eV": 2.95}, "structure": {"cell": {"a": 6.708, "b": 6.809, "c": 6.78, "alpha": 112.81, "beta": 98.18, "gamma": 120.93}, "sites": [["In", "1a", 0, 0, 0], ["In", "1a", 0.2799, 0.6276, 0.8817], ["Te", "1a", 0.0025, 0.5732, 0.2922], ["S", "1a", 0.2342, 0.4301, 0.4095], ["S", "1a", 0.239, 0.9212, 0.7754], ["S", "1a", 0.3258, 0.9517, 0.2963], ["S", "1a", 0.6328, 0.6148, 0.9713], ["S", "1a", 0.8805, 0.2384, 0.8499]], "relaxed_in": "r²SCAN+rVV10", "starting_structure": "a calculated one from the Alexandria database"}, "ground_state": {"method": "r²SCAN+rVV10", "program": "dft", "energy_above_hull_meV_per_atom": 114, "band_gap_eV": 2.0, "band_gap_with_spin_orbit_eV": 1.94, "magnetic_order": "none"}, "notes_on_the_results": {"notes": ["G₀W₀ starts from r²SCAN without rVV10, whose gap on this structure is 2.02 eV.", "On 36 k-points, with the screening and the empty bands cut off at 100 eV, G₀W₀'s gap is an unconverged 2.83 eV. Extrapolating the mesh, from 16 and 36 points, changes that by 0.00 eV. Extrapolating the basis, by runs with harder PAW files and cutoffs of up to 260 eV on a coarser mesh, and by a remainder that is fitted to higher cutoffs in small cells, changes it by +0.05 eV. An edge lies between the mesh's points, where the correction is interpolated. The numerical error is about ±0.05 eV, mostly from the basis."]}, "run_times": {"this_property": ["G₀W₀@r²SCAN quasiparticle energies with their ground state, 4 runs (8 atoms): from 11 s (4 k-points, 538 bands, 100 eV screening cutoff) to 51 s (16 k-points, 538 bands, 100 eV screening cutoff) on 4 vCPUs (AMD EPYC), summing to 2.1 min.", "G₀W₀@r²SCAN quasiparticle energies with their ground state, 2 runs (8 atoms): 37 s (36 k-points, 538 bands, 100 eV screening cutoff) and 56 s (4 k-points, 2,146 bands, 260 eV screening cutoff) on 16 vCPUs (AMD EPYC).", "r²SCAN+rVV10 single point with band energies, 2 runs (8 atoms, 48 k-points): 8 s (bands at 20 k-points) and 8 s (bands at 3 k-points) on 4 vCPUs (Intel Xeon 6975P-C).", "r²SCAN single point (8 atoms, 48 k-points): 9 s on 4 vCPUs (AMD EPYC).", "r²SCAN single point (8 atoms, 210 k-points): 10 s on 16 vCPUs (AMD EPYC).", "r²SCAN single point with band energies (8 atoms, 48 k-points, bands at 162 k-points): 10 s on 16 vCPUs (AMD EPYC).", "r²SCAN single point with band energies (8 atoms, 48 k-points, bands at 45 k-points): 15 s on 4 vCPUs (AMD EPYC).", "r²SCAN+SOC single point with band energies (8 atoms, 48 k-points, with a search for the band edges over many further k-points): 3 s on one H100 GPU.", "r²SCAN single point with band energies (8 atoms, 48 k-points, bands at 3 k-points): 11 s on 4 vCPUs (Intel Xeon 6975P-C).", "Together these used 42 vCPU-minutes and 3 s of an H100."]}}